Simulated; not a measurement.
{"formula": "C12H12N2O16Yb2", "space_group": "P-1", "property": "magnetic ground state among collinear orders", "method": {"name": "r²SCAN+rVV10", "program": "dft", "known_error": "On compounds of Ce, Yb and the actinides in our tests, it told rightly whether a magnet has a net moment or is an antiferromagnet in 29 of 41, and gave moments to 30 of 43 that have no magnetic order."}, "notes": ["The formula unit of a net moment is YbC₆O₈NH₆.", "The moments are spins alone, and a site's is that within a sphere whose radius is about 0.4 of its atom's shortest bond.", "The values with spin–orbit coupling rest on a further run, with no atom moved and the spins started along c. All the others leave it out.", "r²SCAN binds trivalent Yb too weakly, by about 0.6 eV for each Yb atom beyond its usual error, and divalent YbCl₂ by 0.4, in our tests against measurement. It also puts Yb's filled 4f levels too high, which narrows the gap of a compound of divalent Yb or closes it.", "Beside the open 4f shell of trivalent Ce, Eu or Yb, the gap in r²SCAN+rVV10 usually opens at the 4f levels, and was 4 to 8 times too narrow in our tests on five oxides."], "caution": "Some of these results are doubtful; see the notes after them.", "values": {"magnetic_order": "antiferromagnetic", "kind_of_order_is_decided_in_this_method": false, "net_moment_μB_per_formula_unit": 0.0, "site_moments_μB": {"Yb": [0.94, -0.94]}, "with_spin_orbit": {"sizes_of_spin_moments_μB": {"Yb": 0.86}}, "without_it_on_the_same_k_points": {"sizes_of_spin_moments_μB": {"Yb": 0.94}}, "list_of_orders": [{"order": "spins opposed in all of the Yb–Yb pairs at 5.61 Å, all at 6.01 Å, all at 6.07 Å and none at 6.11 Å", "energy_meV_per_magnetic_atom": -1.1}, {"order": "spins opposed in all of the Yb–Yb pairs at 5.61 Å, all at 6.01 Å, none at 6.07 Å and none at 6.11 Å", "energy_meV_per_magnetic_atom": -1.0}, {"order": "spins opposed in all of the Yb–Yb pairs at 5.61 Å, none at 6.01 Å, none at 6.07 Å and all at 6.11 Å", "energy_meV_per_magnetic_atom": -1.0}, {"order": "spins opposed in all of the Yb–Yb pairs at 5.61 Å, none at 6.01 Å, none at 6.07 Å and none at 6.11 Å", "energy_meV_per_magnetic_atom": -1.0}, {"order": "the ground state's order (spins opposed in all of the Yb–Yb pairs at 5.61 Å, all at 6.01 Å, all at 6.07 Å and all at 6.11 Å)", "energy_meV_per_magnetic_atom": -1.0}, {"order": "parallel spins", "energy_meV_per_magnetic_atom": 0}]}, "structure": {"cell": {"a": 6.568, "b": 7.71, "c": 9.059, "alpha": 95.75, "beta": 111.7, "gamma": 94.32}, "sites": [["N", "2i", 0.0673, 0.375, 0.4091], ["H", "2i", 0.0178, 0.8289, 0.7823], ["H", "2i", 0.0392, 0.7783, 0.4504], ["H", "2i", 0.063, 0.4357, 0.9044], ["H", "2i", 0.1047, 0.2387, 0.8846], ["H", "2i", 0.2423, 0.2923, 0.2705], ["H", "2i", 0.2491, 0.7394, 0.6285], ["Yb", "2i", 0.3794, 0.7653, 0.2155], ["C", "2i", 0.0983, 0.6787, 0.5287], ["C", "2i", 0.1277, 0.2351, 0.3193], ["C", "2i", 0.1638, 0.5387, 0.4341], ["C", "2i", 0.2401, 0.0994, 0.4229], ["C", "2i", 0.3888, 0.0364, 0.9839], ["C", "2i", 0.4167, 0.5298, 0.9245], ["O", "2i", -0.0003, 0.6835, 0.0988], ["O", "2i", 0.2498, 0.9546, 0.3517], ["O", "2i", 0.28, 0.9892, 0.0633], ["O", "2i", 0.3061, 0.5812, 0.3792], ["O", "2i", 0.2829, 0.6279, 0.9469], ["O", "2i", 0.3136, 0.1381, 0.5725], ["O", "2i", 0.3353, 0.1384, 0.8793], ["O", "2i", 0.4238, 0.4735, 0.7927]], "relaxed_in": "r²SCAN+rVV10", "starting_structure": "a measured one from the Crystallography Open Database"}, "ground_state": {"method": "r²SCAN+rVV10", "program": "dft", "energy_above_hull_meV_per_atom": 118}, "notes_on_the_results": {"notes": ["By their coarse meshes of k-points, the list's energies can be several meV off.", "The magnetic order is undecided, since the lowest states are too close to rank with confidence. One of them has a net moment of 1.0 μB per formula unit, and the values are for another. Spins are opposed in all of the Yb–Yb pairs at 5.61 Å and in all at 6.01 Å. The spins form alternating (001) layers, 3.6 to 4.7 Å apart.", "This is the lowest state found from 17 collinear starts. The list's distances and energies, per Yb, are from rougher runs with fewer k-points, on the structure relaxed from parallel spins. With the full k-points, and relaxed only where that promised a gain, this state lies 0.2 meV per Yb below parallel spins. Relaxing this order promised next to no gain, so its structure is the one to which the parallel start relaxed. The order that is lowest in the list has no final run to set against this one, so the pattern of the opposed spins is in doubt. The list leaves out further states, from −1.0 up."]}}